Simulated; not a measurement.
{"formula": "Zr3Cu4Si2", "space_group": "P-62m", "property": "plasma frequency and Fermi velocity", "method": {"name": "r²SCAN", "program": "The DFT code and BoltzTraP2 26.3.1", "known_error": "In our tests on 28 metals, its plasma frequencies missed the measured ones by 13% in the median and were mostly too high, most of all in the magnets Fe and FeSn, at 1.7 and 2.6 times the measured."}, "notes": ["BoltzTraP2 interpolated the bands from 816 irreducible k-points. The sums over the Fermi surface are at 300 K, without spin–orbit coupling. The plasma frequency is Drude's, unscreened. All electrons are taken to have one mean free path λ, which isn't calculated. Correlations that make electrons heavier are left out."], "values": {"plasma_frequency_eV": 2.13, "rms_fermi_velocity_1e5_m_per_s": 2.57, "resistivity_times_mean_free_path_1e-16_ohm_m2": 31.1, "lowest_plasma_frequency_eV": 2.04, "highest_plasma_frequency_eV": 2.3, "resistivity_times_mean_free_path_along_best_axis_1e-16_ohm_m2": 29.5, "resistivity_times_mean_free_path_along_worst_axis_1e-16_ohm_m2": 31.9}, "structure": {"cell": {"a": 6.333, "c": 3.987}, "sites": [["Zr", "3f", 0.4101, 0, 0], ["Cu", "1a", 0, 0, 0], ["Cu", "3g", 0.7539, 0, 0.5], ["Si", "2d", "1/3", "2/3", 0.5]], "relaxed_in": "r²SCAN", "starting_structure": "a measured one from the Crystallography Open Database"}, "ground_state": {"method": "r²SCAN", "program": "dft", "energy_above_hull_meV_per_atom": 0, "magnetic_order": "none"}, "notes_on_the_results": {"notes": ["The plasma frequency is 2.04 eV in the ab plane and 2.30 along c, with a root mean square of 2.13.", "The resistivity times λ is 31.9 × 10⁻¹⁶ Ω m² in the ab plane and 29.5 along c, with a harmonic mean of 31.1."]}, "run_times": {"this_property": ["r²SCAN single point with band energies, 2 runs (9 atoms, 490 k-points): 19 s (bands at 70 k-points) and 26 s (bands at 144 k-points) on 4 vCPUs (AMD EPYC).", "r²SCAN single point with band energies, 5 runs (9 atoms, 490 k-points): from 12 s (bands at 320 k-points) to 59 s (bands at 816 k-points) on 16 vCPUs, summing to 2.1 min.", "BoltzTraP2, band interpolation and Boltzmann transport, 4 runs (9 atoms, 5 bands): from 2 s (70 irreducible k-points) to 7 s (816 irreducible k-points) on 4 vCPUs (Intel Xeon), summing to 15 s.", "Together these used 38 vCPU-minutes."]}}